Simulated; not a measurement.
{"material": "amorphous SiO₂/largely crystalline HfO₂ with an oxide layer of 50% Ac and 50% Tl, at 3.6×10¹⁴ cations/cm²", "family": "thinner and thicker dipole layers between amorphous silica and largely crystalline hafnia", "design": {"dopant": "Ac", "codopant": "Tl", "share": 50, "cations": 4}, "added_cations_1e14_per_cm2": {"Ac": 1.81, "Tl": 1.81}, "method": "Learned potentials made this structure. NEP89 quenched the two films, and PET-MAD relaxed them, and then, with every mass set to 25 u, melted the middle of the stack at 5000 K, held it at 3200 K for 4.5 ps, cooled it to 1400 K in 9 ps and then to 100 K, and relaxed it. r²SCAN at 500 eV (PAW, Γ point, dipole correction) then relaxed it for up to 12 steps, towards 0.12 eV/Å. Atoms tagged 0 stayed where the potentials put them, and those tagged 2 moved as one body. The undoped stacks' and crystalline oxides' values were calculated beforehand in the DFT code, with the same PAW files. A threshold shift is the vacuum step of a blank, which is the same stack with a layer of HfO₂, less this stack's. The blank's layer has as many cations as this one. What HSE06 adds to the blank is taken from a blank with eight. No cell was tested for whether bonds still join the silica to the hafnia.", "check_against_measurements": "At this dose the method failed its check. With La, Al and Y, mean shifts from the blank were 0.165 V off, where predicting no shift gives 0.166, though the three came out in the measured order. From the stack with no layer, which wasn't the check's zero, they were 0.05 V off. The measured values were interpolated or scaled from other doses, and the other elements and quantities are unchecked at this one. No measured shift was compared for Ac. No measured shift was compared for Tl.", "limits": "There is no silicon channel, gate metal or fixed charge, and the layer was put at the interface by hand. The potentials have no explicit long-range electrostatics. PET-MAD's energies favour large dipoles more than r²SCAN's do, so it probably exaggerates differences between layers. The slab's free faces can set its gap. The melt's height is fixed by an assumed volume for each oxide, which the added thickness mostly repeats.", "note": "This is one small glass. Its step scatters from glass to glass by 0.6 to 1.2 V, depending on the layer, so only the mean of many is a prediction. A state's shares are as the DFT code divides it among the atoms, and another division would give other shares.", "zero_of_the_shifts": "The blank only adds HfO₂ to HfO₂, which should shift nothing, yet its vacuum step lies 0.21 ± 0.05 V from that of the stack with no layer, for an unknown cause. So the zero of these shifts is unsure by about that much, and those from the blank were mostly more negative than the measured ones.", "threshold_shift_of_all_cells_V": {"mean": -0.551, "standard_error": 0.073, "cells": 127, "mean_from_the_stack_with_no_layer": -0.332}, "r2SCAN": {"vacuum_step_hafnia_less_silica_eV": -1.11, "slab_gap_eV": 4.021, "highest_filled_state_shares": {"O": 0.74, "Si": 0.02, "Hf": 0.02, "Ac": 0.02, "Tl": 0.2}, "lowest_empty_state_shares": {"O": 0.39, "Si": 0.0, "Hf": 0.61, "Ac": 0.0, "Tl": 0.0}, "threshold_shift_V": -0.271, "largest_force_left_eV_per_angstrom": 0.09, "dopants": {"Ac": {"effective_coordination_number": 4.12, "oxygen_bond_angstrom": 2.396, "share_of_its_oxygens_on_Si": 0.56, "share_of_its_oxygens_on_Hf": 0.44}, "Tl": {"effective_coordination_number": 4.0, "oxygen_bond_angstrom": 2.769, "share_of_its_oxygens_on_Si": 0.67, "share_of_its_oxygens_on_Hf": 0.44}}, "Si_O_Si_bridges": 45, "oxygens_on_one_Si": 6, "O_O_bonds": 0}, "structure_from_the_learned_potentials": {"cell_angstrom": [10.5, 10.5, 28.0], "elements": "O O Si O O O O O O O Si O O O Si Si O O Si Si O O Si Si O O Si O Si Si O Si Si Si Si Si O Si Si O Si O Si O O O O O Si O O O O O O Si O O O O O O O Si O O Si O O O O O Hf O O Hf O O O O O Hf Hf Hf O Hf O O O O Hf O O O Hf O O Hf Hf O O O O O O O Hf O O O Hf Hf Hf O O O O O O O O Hf O O O Hf Hf Hf O Hf O Hf O O Hf O O O O Hf Hf Hf O O O O Ac Tl O O Tl Ac", "tags": "01011101001011010000100101111100011100000000010100001111011111011111100021121221221111222221221111221121121221112112212122112112122221121122122111111111", "positions_angstrom": [[8.918, 8.432, 8.3], [3.333, 0.192, 12.138], [9.775, 1.052, 7.066], [8.079, 10.236, 10.066], [9.954, 8.271, 10.76], [5.684, 0.535, 10.948], [4.837, 8.443, 7.898], [10.349, 7.102, 13.168], [6.283, 1.078, 8.514], [0.777, 1.049, 6.479], [6.403, 7.949, 11.991], [5.702, 6.305, 5.47], [0.799, 0.437, 11.038], [4.832, 6.594, 9.868], [7.134, 6.383, 6.342], [1.688, 10.445, 12.318], [3.78, 4.45, 5.215], [2.109, 9.531, 5.354], [1.842, 8.138, 6.196], [5.511, 2.351, 7.868], [6.794, 8.673, 13.35], [2.535, 3.349, 7.169], [4.111, 5.93, 5.866], [7.83, 3.898, 10.277], [6.579, 3.515, 7.646], [1.578, 8.811, 12.289], [0.518, 1.448, 9.809], [3.764, 5.006, 11.604], [0.558, 7.638, 11.805], [8.62, 8.694, 9.904], [4.159, 5.885, 7.489], [8.142, 3.76, 7.368], [2.794, 3.078, 8.738], [10.159, 3.568, 11.716], [2.2, 5.047, 11.074], [10.358, 6.38, 14.683], [8.94, 2.442, 6.767], [2.239, 0.499, 6.052], [9.228, 8.556, 6.71], [8.087, 7.658, 5.94], [5.133, 6.892, 8.333], [8.111, 5.044, 6.343], [3.501, 2.99, 5.904], [4.367, 2.756, 8.937], [4.866, 2.257, 6.394], [10.432, 2.834, 10.316], [2.849, 6.98, 5.547], [6.336, 4.531, 10.49], [3.508, 9.333, 8.228], [3.264, 0.193, 7.334], [6.653, 6.576, 7.884], [2.259, 8.384, 7.765], [7.385, 7.91, 10.674], [1.512, 6.527, 11.057], [1.169, 4.212, 12.055], [4.392, 10.086, 11.077], [0.204, 7.961, 6.252], [2.3, 4.364, 9.605], [7.58, 2.296, 10.49], [5.926, 6.401, 12.239], [4.925, 8.684, 11.689], [1.357, 0.568, 13.727], [8.663, 4.085, 8.879], [6.954, 0.895, 9.995], [3.544, 9.785, 9.75], [8.86, 4.524, 11.385], [5.21, 5.556, 11.06], [1.968, 1.772, 9.182], [9.727, 2.552, 12.84], [9.102, 10.183, 6.457], [2.8, 1.732, 5.122], [9.939, 0.973, 8.686], [10.389, 8.014, 22.452], [3.129, 10.222, 17.171], [8.559, 5.184, 19.195], [6.888, 2.766, 22.454], [8.714, 2.708, 18.707], [1.642, 4.06, 22.826], [3.389, 1.291, 21.065], [5.138, 10.056, 18.971], [10.387, 9.266, 20.868], [3.389, 2.765, 22.452], [5.134, 1.04, 17.255], [10.349, 9.282, 18.781], [10.14, 4.815, 14.481], [8.464, 6.314, 17.394], [8.639, 1.62, 22.878], [3.389, 6.542, 21.066], [6.89, 6.541, 21.066], [8.637, 9.309, 22.826], [8.639, 5.429, 21.354], [8.635, 10.443, 19.26], [10.39, 6.544, 21.062], [1.638, 1.618, 22.876], [1.698, 1.256, 17.726], [3.7, 7.356, 17.904], [0.332, 2.651, 17.111], [10.445, 3.881, 18.746], [3.389, 8.015, 22.453], [5.138, 1.619, 22.878], [1.641, 10.405, 19.291], [1.718, 5.182, 19.183], [10.388, 1.292, 21.066], [3.361, 4.943, 17.071], [4.905, 7.02, 15.385], [5.139, 6.869, 22.878], [5.13, 6.146, 17.067], [6.888, 9.264, 20.87], [10.388, 4.016, 20.872], [7.141, 10.298, 17.145], [7.062, 9.126, 18.714], [8.593, 1.299, 17.213], [6.89, 8.014, 22.453], [10.386, 5.424, 17.405], [9.105, 6.987, 15.58], [5.135, 4.06, 22.827], [8.635, 4.061, 22.828], [1.351, 8.002, 18.384], [6.889, 1.292, 21.066], [5.134, 2.522, 19.014], [8.641, 6.868, 22.878], [5.139, 0.179, 21.353], [6.577, 7.442, 17.769], [1.706, 2.627, 19.184], [3.388, 4.015, 20.868], [3.482, 3.711, 18.758], [6.827, 3.695, 18.705], [1.638, 0.179, 21.351], [5.153, 5.101, 19.129], [5.138, 5.429, 21.354], [5.138, 9.309, 22.826], [8.637, 0.18, 21.353], [6.888, 4.014, 20.87], [3.385, 2.253, 17.181], [3.226, 9.054, 18.734], [1.637, 9.31, 22.824], [10.435, 0.083, 17.27], [6.911, 4.984, 17.046], [3.389, 9.264, 20.869], [10.389, 2.765, 22.454], [1.815, 6.293, 17.365], [1.638, 5.43, 21.354], [1.638, 6.869, 22.878], [6.738, 2.313, 17.123], [8.888, 7.977, 18.481], [8.942, 1.78, 15.386], [4.472, 9.045, 14.443], [8.893, 9.51, 14.38], [1.27, 6.735, 15.468], [5.112, 0.461, 15.413], [7.441, 3.324, 14.182], [0.598, 2.69, 14.671]]}, "structure_after_r2SCAN": {"cell_angstrom": [10.5, 10.5, 28.0], "elements": "O O Si O O O O O O O Si O O O Si Si O O Si Si O O Si Si O O Si O Si Si O Si Si Si Si Si O Si Si O Si O Si O O O O O Si O O O O O O Si O O O O O O O Si O O Si O O O O O Hf O O Hf O O O O O Hf Hf Hf O Hf O O O O Hf O O O Hf O O Hf Hf O O O O O O O Hf O O O Hf Hf Hf O O O O O O O O Hf O O O Hf Hf Hf O Hf O Hf O O Hf O O O O Hf Hf Hf O O O O Ac Tl O O Tl Ac", "tags": "01011101001011010000100101111100011100000000010100001111011111011111100021121221221111222221221111221121121221112112212122112112122221121122122111111111", "positions_angstrom": [[8.918, 8.432, 8.3], [3.368, 0.219, 12.12], [9.775, 1.052, 7.066], [8.088, 10.224, 10.066], [9.942, 8.241, 10.793], [5.699, 0.532, 10.94], [4.837, 8.443, 7.898], [10.545, 7.099, 13.213], [6.283, 1.078, 8.514], [0.777, 1.049, 6.479], [6.457, 7.93, 11.961], [5.702, 6.305, 5.47], [0.819, 0.426, 11.021], [4.836, 6.593, 9.867], [7.134, 6.383, 6.342], [1.734, 10.422, 12.28], [3.78, 4.45, 5.215], [2.109, 9.531, 5.354], [1.842, 8.138, 6.196], [5.511, 2.351, 7.868], [6.954, 8.674, 13.267], [2.535, 3.349, 7.169], [4.111, 5.93, 5.866], [7.842, 3.894, 10.287], [6.579, 3.515, 7.646], [1.656, 8.803, 12.171], [0.518, 1.449, 9.812], [3.776, 5.008, 11.599], [0.612, 7.627, 11.786], [8.63, 8.68, 9.905], [4.159, 5.885, 7.489], [8.142, 3.76, 7.368], [2.794, 3.078, 8.738], [10.172, 3.571, 11.74], [2.216, 5.048, 11.056], [10.638, 6.403, 14.741], [8.94, 2.442, 6.767], [2.239, 0.499, 6.052], [9.228, 8.556, 6.71], [8.087, 7.658, 5.94], [5.133, 6.892, 8.333], [8.111, 5.044, 6.343], [3.501, 2.99, 5.904], [4.367, 2.756, 8.937], [4.866, 2.257, 6.394], [10.426, 2.82, 10.343], [2.849, 6.98, 5.547], [6.344, 4.525, 10.475], [3.508, 9.333, 8.228], [3.264, 0.193, 7.334], [6.653, 6.576, 7.884], [2.259, 8.384, 7.765], [7.379, 7.875, 10.602], [1.521, 6.515, 10.994], [1.195, 4.213, 12.041], [4.422, 10.068, 11.081], [0.204, 7.961, 6.252], [2.308, 4.367, 9.589], [7.594, 2.29, 10.488], [5.958, 6.397, 12.228], [4.972, 8.684, 11.712], [1.372, 0.505, 13.699], [8.663, 4.085, 8.879], [6.967, 0.891, 9.993], [3.569, 9.769, 9.753], [8.871, 4.519, 11.392], [5.228, 5.556, 11.058], [1.962, 1.776, 9.174], [9.781, 2.583, 12.899], [9.102, 10.183, 6.457], [2.8, 1.732, 5.122], [9.939, 0.973, 8.686], [10.812, 7.966, 22.48], [3.559, 10.198, 17.181], [8.964, 5.16, 19.235], [7.312, 2.718, 22.482], [9.131, 2.698, 18.75], [2.065, 4.012, 22.854], [3.812, 1.243, 21.093], [5.544, 10.043, 19.027], [10.81, 9.218, 20.896], [3.812, 2.717, 22.48], [5.553, 1.044, 17.296], [10.767, 9.264, 18.803], [10.34, 4.847, 14.582], [8.854, 6.326, 17.456], [9.062, 1.573, 22.907], [3.812, 6.494, 21.095], [7.313, 6.493, 21.094], [9.061, 9.262, 22.854], [9.062, 5.381, 21.382], [9.055, 10.435, 19.287], [10.813, 6.496, 21.091], [2.061, 1.571, 22.905], [2.106, 1.257, 17.739], [4.1, 7.328, 17.973], [0.732, 2.649, 17.124], [10.855, 3.867, 18.763], [3.812, 7.967, 22.482], [5.562, 1.571, 22.906], [2.061, 10.391, 19.31], [2.146, 5.161, 19.198], [10.812, 1.244, 21.094], [3.774, 4.944, 17.087], [5.274, 7.079, 15.451], [5.563, 6.821, 22.906], [5.53, 6.163, 17.095], [7.311, 9.217, 20.898], [10.811, 3.968, 20.9], [7.53, 10.294, 17.199], [7.47, 9.113, 18.753], [9.002, 1.272, 17.279], [7.314, 7.966, 22.481], [10.787, 5.437, 17.473], [9.464, 7.077, 15.684], [5.558, 4.012, 22.855], [9.059, 4.013, 22.856], [1.759, 8.0, 18.366], [7.312, 1.244, 21.094], [5.542, 2.512, 19.04], [9.064, 6.821, 22.907], [5.562, 0.131, 21.381], [6.978, 7.43, 17.832], [2.111, 2.602, 19.209], [3.812, 3.967, 20.896], [3.889, 3.706, 18.775], [7.241, 3.693, 18.733], [2.061, 0.131, 21.379], [5.564, 5.08, 19.169], [5.562, 5.381, 21.382], [5.561, 9.261, 22.855], [9.061, 0.132, 21.381], [7.312, 3.966, 20.898], [3.792, 2.249, 17.212], [3.639, 9.042, 18.755], [2.06, 9.262, 22.852], [10.846, 0.064, 17.298], [7.316, 4.987, 17.077], [3.812, 9.216, 20.897], [10.812, 2.717, 22.482], [2.21, 6.283, 17.371], [2.061, 5.382, 21.382], [2.061, 6.821, 22.906], [7.162, 2.316, 17.171], [9.287, 7.971, 18.552], [9.284, 1.715, 15.435], [4.765, 9.117, 14.492], [9.126, 9.635, 14.282], [1.597, 6.711, 15.478], [5.525, 0.546, 15.441], [7.651, 3.229, 14.35], [0.852, 2.72, 14.635]]}, "run_times": ["melt and quench of 2 cells with the learned potential PET-MAD, 64 runs (152 atoms): 2,760 to 8,044 s each on 4 vCPUs (AMD EPYC).", "r²SCAN relaxation, 127 runs (152 atoms): 263 to 1,882 s each on 16 vCPUs (AMD EPYC, Intel Xeon).", "HSE06 single point, 4 runs (152 atoms): 665 to 1,235 s each on 16 vCPUs (AMD EPYC, Intel Xeon)."]}